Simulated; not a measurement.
{"formula": "SrIn2Sn3", "space_group": "C2/c", "property": "optical response and colour of a metal", "method": {"name": "r²SCAN", "program": "dft", "known_error": "In our tests on 21 metals, its reflectance near 633 nm missed the measured one by 4 percentage points in the median, but by 19 to 28 in copper, TiN and AuAl₂, and in an earlier test by 38 in VN."}, "notes": ["The spectrum is that of independent particles, without local fields or spin–orbit coupling. The free electrons' damping isn't calculated, but taken as 0.1 eV. The transitions between bands are smeared by 0.1 eV, and their lifetimes, which would smooth peaks and dips, are left out.", "A reflectance is a flat surface's at normal incidence, and the colour is that of its mirror reflection in daylight. They and ε are means over polarisations. The film is free-standing and has that mean ε, and the sunlight is AM1.5G. The sphere is far smaller than the wavelength, and a value for a range is a mean over photon energy.", "The lowest plasmon is taken as the first energy at which ε₁ rises through zero with an ε₂ under 2, or under 5 if that zero is sharp. The strongest peak of energy loss can lie far higher. Over 8 eV ε₁ often grazes zero, so the plasmon can be many eV wide, and another zero could have counted. Its energy hasn't been tested against measurement.", "The remaining notes are on the crystal's structure and ground state.", "r²SCAN puts grey tin, the reference for Sn, about 0.1 eV per atom too far below white tin, the metal (against the real difference in Mehl et al., arXiv:2010.07168). So a metal's formation energy can be about 0.1 eV too high for each Sn atom, as our fit to measured intermetallics also finds, with a wide scatter. That changes its energy above the hull only where elemental Sn is a competing phase."], "caution": "The crystal's structure or ground state is in some doubt; see the notes after the results.", "structure": {"cell": {"a": 7.147, "b": 10.571, "c": 9.044, "beta": 89.74}, "sites": [["Sr", "4e", 0, 0.1358, 0.25], ["In", "8f", 0.1526, 0.1594, 0.8877], ["Sn", "4e", 0, 0.5729, 0.25], ["Sn", "8f", 0.2192, 0.3943, 0.4418]], "relaxed_in": "r²SCAN", "starting_structure": "a calculated one from the Alexandria database"}, "values": {"unscreened_plasma_energy_of_free_electrons_eV": 4.62, "least_unscreened_plasma_energy_over_polarisations_eV": 3.94, "polarisation_of_plasmon_and_onset": "in the direction in which the crystal conducts best", "lowest_plasmon_eV": 12.12, "interband_onset_eV": null, "reflectance_percent": {"450 nm": 73, "550 nm": 74, "633 nm": 74, "650 nm": 74}, "permittivity_at_633_nm": {"ε1": -20, "ε2": 26}, "interband_ε2": {"0.5 eV": 138, "0.75 eV": 92, "1 eV": 59, "1.25 eV": 46, "1.5 eV": 36, "2 eV": 25, "3 eV": 11, "5 eV": 3.3}, "plasmonic_quality_−ε1/ε2_at_633_nm": 0.76, "colour_CIELAB": {"L*": 89, "a*": 0, "b*": 0, "C*": 0}, "sunlight_absorbed_by_an_opaque_piece_percent": 24, "daylight_through_a_10_nm_film_percent": 16, "width_of_hyperbolic_range_eV": 0.0, "absorption_of_a_small_sphere_in_water_um2_per_um3": {"400 to 700 nm": 10, "700 to 1350 nm": 2.7}, "mean_interband_ε2_from_800_to_2500_nm": 69}, "ground_state": {"method": "r²SCAN", "program": "dft", "energy_above_hull_meV_per_atom": 101, "magnetic_order": "none"}, "notes_on_the_results": {"notes": ["The free electrons' plasma energy is 4.62 eV (4.9 along b, 4.9 at 14° from c and 3.9 at 14° from a). The plasmon is given for light polarised in the direction in which the crystal conducts best. With the transitions between bands, the lowest plasmon lies at 12.12 eV, where that polarisation's ε₁ rises through zero and ε₂, with the free electrons' part, is 0.26.", "For light polarised in the direction in which the crystal conducts best, the ε₂ of the transitions between bands is already over 1 at 0.3 eV, the lowest energy that is looked at, so no onset is given. A clear window, in which it stays under 1 just above the plasmon, is looked for only where the plasmon lies under 5 eV.", "At 633 nm, depending on the polarisation, the reflectance runs from 69 to 77%, a contrast of 8 points.", "The absorption of a small sphere of it in water has no strong, clear peak between 0.5 and 5 eV, but rises to 128 μm² per μm³ by 5 eV. The sphere's plasmon needs ε₁ near −3.5 and a small ε₂.", "The remaining notes are on the crystal's structure and ground state.", "The crystal's relaxation moved far from the starting structure."]}, "run_times": {"this_property": ["r²SCAN single point with independent-particle optics (12 atoms, 196 k-points, 183 bands, k·p interpolation between the k-points): 72 s on 16 vCPUs (AMD EPYC)."]}}